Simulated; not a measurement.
{"material": "amorphous SiO₂/largely crystalline HfO₂ with an oxide layer of Sm, at 10.9×10¹⁴ cations/cm²", "family": "thinner and thicker dipole layers between amorphous silica and largely crystalline hafnia", "design": {"dopant": "Sm", "codopant": null, "share": 50, "cations": 12}, "added_cations_1e14_per_cm2": {"Sm": 10.88}, "method": "Learned potentials made this structure. NEP89 quenched the two films, and PET-MAD relaxed them, and then, with every mass set to 25 u, melted the middle of the stack at 5000 K, held it at 3200 K for 4.5 ps, cooled it to 1400 K in 9 ps and then to 100 K, and relaxed it. r²SCAN in our DFT code at 500 eV (PAW, Γ point, dipole correction) then relaxed it for up to 12 steps, towards 0.12 eV/Å. Atoms tagged 0 stayed where the potentials put them, and those tagged 2 moved as one body. The undoped stacks' and crystalline oxides' values were calculated beforehand in our DFT code, with the same PAW files. A threshold shift is the vacuum step of a blank, which is the same stack with a layer of HfO₂, less this stack's. The learned potential is poor for open 4f shells, so it melted Y in place of Sm, and only the DFT relaxation tells the two apart. There Sm is trivalent, with its 4f electrons held in the core, so their levels are left out of the gap. The blank's layer has as many cations as this one. What HSE06 adds to the blank is taken from a blank with eight. No cell was tested for whether bonds still join the silica to the hafnia.", "check_against_measurements": "At this dose the method failed its check. With La, Al and Y, mean shifts from the blank were 0.37 V off, where predicting no shift gives 0.29, though the three came out in the measured order. From the stack with no layer, which wasn't the check's zero, they were 0.20 V off. The measured values were interpolated or scaled from other doses, and the other elements and quantities are unchecked at this one. No measured shift was compared for Sm.", "limits": "There is no silicon channel, gate metal or fixed charge, and the layer was put at the interface by hand. The potentials have no explicit long-range electrostatics. PET-MAD's energies favour large dipoles more than r²SCAN's do, so it probably exaggerates differences between layers. The slab's free faces can set its gap. The melt's height is fixed by an assumed volume for each oxide, which the added thickness mostly repeats.", "note": "This is one small glass. Its step scatters from glass to glass by 0.6 to 1.2 V, depending on the layer, so only the mean of many is a prediction. A state's shares are as our DFT code divides it among the atoms, and another division would give other shares.", "caution": "Some of these results are doubtful; see the notes after them.", "zero_of_the_shifts": "The blank only adds HfO₂ to HfO₂, which should shift nothing, yet its vacuum step lies 0.41 ± 0.05 V from that of the stack with no layer, for an unknown cause. So the zero of these shifts is unsure by about that much, and those from the blank were mostly more negative than the measured ones.", "threshold_shift_of_all_cells_V": {"mean": -0.687, "standard_error": 0.083, "cells": 125, "mean_from_the_stack_with_no_layer": -0.275}, "r2SCAN": {"vacuum_step_hafnia_less_silica_eV": -0.738, "slab_gap_eV": 3.908, "highest_filled_state_shares": {"O": 0.95, "Si": 0.0, "Hf": 0.03, "Sm": 0.03}, "lowest_empty_state_shares": {"O": 0.41, "Si": 0.0, "Hf": 0.58, "Sm": 0.01}, "threshold_shift_V": -0.619, "largest_force_left_eV_per_angstrom": 0.72, "dopants": {"Sm": {"effective_coordination_number": 5.93, "oxygen_bond_angstrom": 2.362, "share_of_its_oxygens_on_Si": 0.37, "share_of_its_oxygens_on_Hf": 0.63}}, "Si_O_Si_bridges": 40, "oxygens_on_one_Si": 16, "O_O_bonds": 0}, "structure_from_the_learned_potentials": {"cell_angstrom": [10.5, 10.5, 31.0], "elements": "O Si O Si O O O Si Si Si Si O O O O O O O Si O O O O O O O O Si Si O O O Si Si Si Si O O O O O Si O Si Si O O Si O O O Si Si Si O O Si O O O O O O O O O O Si Si O O Si O O O O Hf O Hf O Hf O O O O O O O Hf O O O O Hf O Hf Hf Hf Hf Hf O O O O O O O O Hf Hf O O O O O O O O Hf Hf O O Hf O Hf O O Hf O Hf O Hf O O Hf O Hf O Hf Hf O Hf O O O O O Sm O O Sm O Sm Sm O O Sm O Sm Sm O Sm O O Sm Sm O O O O O Sm O Sm", "tags": "111000110111011110001100110111010010110011110001111000000001000001000001122112111111121221121221221122221211112111222112122222222112112122121122111111111111111111111111111111", "positions_angstrom": [[6.882, 5.681, 13.972], [5.267, 9.003, 15.882], [6.691, 2.439, 10.238], [8.991, 2.382, 6.533], [5.299, 9.043, 7.433], [9.316, 6.219, 5.447], [1.551, 5.252, 14.901], [9.282, 1.265, 11.783], [4.609, 7.704, 8.015], [1.862, 1.797, 12.338], [6.641, 2.452, 11.87], [1.93, 9.74, 10.133], [9.418, 9.768, 7.795], [0.261, 1.986, 11.916], [6.962, 5.625, 9.916], [0.464, 5.124, 11.962], [4.33, 5.084, 9.776], [3.86, 3.095, 8.321], [1.38, 1.75, 6.892], [6.755, 5.609, 5.44], [1.704, 3.402, 17.1], [4.922, 7.566, 9.613], [10.026, 8.776, 5.446], [5.055, 3.831, 6.181], [5.318, 6.26, 11.886], [8.798, 1.007, 10.238], [8.08, 2.36, 7.887], [5.442, 6.142, 10.266], [0.756, 5.484, 10.445], [4.334, 5.172, 14.122], [10.437, 7.407, 7.645], [8.246, 2.432, 12.404], [5.292, 5.45, 6.114], [2.692, 6.386, 6.464], [2.524, 0.653, 9.58], [8.342, 5.941, 9.073], [5.886, 3.747, 12.444], [9.752, 5.51, 9.746], [0.071, 2.704, 6.806], [8.96, 0.892, 5.829], [1.808, 4.38, 9.807], [0.444, 6.298, 15.536], [9.85, 2.349, 15.096], [1.114, 8.452, 10.759], [9.948, 10.167, 6.297], [8.339, 5.241, 7.632], [8.464, 3.611, 5.614], [7.578, 1.511, 9.21], [9.293, 0.08, 12.882], [1.51, 6.947, 10.235], [6.004, 1.135, 12.536], [4.161, 2.634, 6.799], [5.199, 0.071, 7.948], [8.218, 5.172, 6.013], [0.951, 0.298, 6.294], [2.693, 2.35, 6.127], [10.4, 7.28, 6.014], [2.547, 5.174, 7.558], [3.906, 0.121, 8.926], [10.147, 8.714, 10.107], [8.208, 7.57, 8.914], [5.4, 6.366, 7.48], [3.919, 6.022, 5.43], [6.625, 0.3, 8.655], [1.715, 1.569, 8.456], [2.702, 1.6, 10.935], [4.995, 1.237, 6.821], [9.597, 8.398, 8.645], [3.162, 4.442, 8.885], [3.12, 7.67, 7.358], [1.366, 6.71, 5.613], [5.639, 5.219, 13.107], [5.982, 2.749, 21.98], [1.774, 9.748, 25.566], [1.774, 6.25, 25.57], [9.569, 2.592, 18.548], [4.227, 3.0, 19.434], [1.772, 2.748, 25.566], [6.479, 0.949, 21.209], [2.579, 7.131, 21.277], [2.154, 0.93, 21.586], [3.439, 2.305, 21.078], [9.445, 7.928, 20.17], [5.705, 6.436, 21.873], [0.621, 9.805, 21.925], [4.179, 4.501, 23.556], [4.332, 7.956, 19.311], [9.428, 4.506, 23.555], [2.924, 7.999, 25.141], [0.281, 6.257, 21.973], [6.998, 7.123, 19.472], [9.432, 7.998, 23.557], [8.811, 7.789, 17.258], [2.921, 0.999, 25.138], [6.699, 1.001, 23.753], [8.773, 6.549, 18.82], [0.338, 9.748, 24.036], [5.589, 6.25, 24.04], [0.837, 8.025, 20.996], [4.224, 8.047, 21.291], [9.425, 1.005, 23.554], [1.454, 4.501, 23.752], [9.465, 9.752, 25.504], [9.463, 2.753, 25.506], [9.588, 5.882, 14.79], [9.466, 6.25, 25.512], [5.859, 9.583, 21.812], [1.083, 7.78, 15.27], [10.409, 9.1, 17.52], [9.956, 4.526, 21.342], [6.703, 4.502, 23.75], [0.324, 2.642, 21.749], [7.158, 1.759, 16.653], [3.23, 9.855, 20.966], [4.175, 1.0, 23.556], [7.026, 6.25, 25.569], [4.216, 9.751, 25.514], [3.244, 4.758, 19.343], [5.208, 1.389, 16.961], [8.17, 1.001, 25.138], [1.252, 0.97, 19.839], [4.216, 6.248, 25.509], [8.175, 7.999, 25.14], [1.458, 8.0, 23.75], [2.921, 4.498, 25.14], [7.022, 2.752, 25.567], [6.706, 7.999, 23.752], [5.585, 2.751, 24.04], [7.024, 9.749, 25.567], [9.789, 1.379, 20.126], [2.147, 3.004, 13.378], [5.586, 9.749, 24.041], [9.684, 0.06, 18.515], [1.508, 10.242, 16.931], [0.336, 2.751, 24.037], [8.264, 0.304, 20.942], [8.173, 4.501, 25.14], [1.45, 1.0, 23.749], [1.668, 5.035, 18.174], [0.338, 6.251, 24.04], [6.034, 1.632, 19.375], [6.694, 4.583, 21.434], [4.18, 8.006, 23.559], [4.212, 2.75, 25.508], [1.234, 8.411, 18.999], [5.63, 7.456, 16.25], [3.213, 5.88, 16.933], [0.587, 9.619, 14.026], [8.297, 5.763, 21.323], [4.014, 8.899, 14.788], [4.402, 0.295, 13.644], [2.187, 0.451, 13.22], [2.969, 9.823, 18.635], [8.181, 0.88, 14.833], [10.48, 5.181, 19.489], [9.644, 10.075, 15.723], [3.244, 6.864, 15.012], [3.636, 1.424, 18.323], [7.681, 6.488, 15.733], [0.277, 1.652, 16.964], [7.643, 5.272, 17.55], [0.046, 3.986, 13.639], [8.304, 3.304, 20.696], [5.865, 4.386, 19.656], [7.685, 7.967, 21.467], [3.297, 3.686, 15.484], [4.24, 1.688, 15.244], [1.11, 8.461, 12.347], [6.269, 10.005, 15.081], [0.316, 6.171, 17.143], [4.944, 3.413, 17.301], [7.478, 3.204, 18.321], [4.771, 9.833, 17.183], [5.112, 6.194, 18.384]]}, "structure_after_r2SCAN": {"cell_angstrom": [10.5, 10.5, 31.0], "elements": "O Si O Si O O O Si Si Si Si O O O O O O O Si O O O O O O O O Si Si O O O Si Si Si Si O O O O O Si O Si Si O O Si O O O Si Si Si O O Si O O O O O O O O O O Si Si O O Si O O O O Hf O Hf O Hf O O O O O O O Hf O O O O Hf O Hf Hf Hf Hf Hf O O O O O O O O Hf Hf O O O O O O O O Hf Hf O O Hf O Hf O O Hf O Hf O Hf O O Hf O Hf O Hf Hf O Hf O O O O O Sm O O Sm O Sm Sm O O Sm O Sm Sm O Sm O O Sm Sm O O O O O Sm O Sm", "tags": "111000110111011110001100110111010010110011110001111000000001000001000001122112111111121221121221221122221211112111222112122222222112112122121122111111111111111111111111111111", "positions_angstrom": [[6.568, 5.007, 13.942], [4.607, 8.975, 15.308], [6.596, 2.486, 10.033], [8.991, 2.382, 6.533], [5.299, 9.043, 7.433], [9.316, 6.219, 5.447], [0.909, 5.134, 14.688], [9.216, 1.369, 11.526], [4.609, 7.704, 8.015], [1.642, 1.979, 12.083], [6.555, 2.482, 11.647], [1.912, 9.795, 10.108], [9.418, 9.768, 7.795], [0.131, 2.167, 11.431], [6.966, 5.628, 9.919], [0.645, 5.424, 11.954], [4.322, 5.106, 9.764], [3.86, 3.095, 8.321], [1.38, 1.75, 6.892], [6.755, 5.609, 5.44], [1.313, 3.844, 17.164], [4.934, 7.578, 9.618], [10.026, 8.776, 5.446], [5.055, 3.831, 6.181], [5.327, 6.265, 11.893], [8.731, 0.98, 10.051], [8.08, 2.36, 7.887], [5.447, 6.144, 10.267], [0.812, 5.569, 10.394], [3.922, 5.04, 13.738], [10.437, 7.407, 7.645], [8.188, 2.616, 12.104], [5.292, 5.45, 6.114], [2.692, 6.386, 6.464], [2.53, 0.68, 9.552], [8.342, 5.941, 9.073], [5.475, 3.628, 12.013], [9.757, 5.516, 9.763], [0.071, 2.704, 6.806], [8.96, 0.892, 5.829], [1.797, 4.381, 9.787], [-0.128, 6.314, 15.16], [9.678, 2.197, 14.843], [1.184, 8.451, 10.721], [9.948, 10.167, 6.297], [8.339, 5.241, 7.632], [8.464, 3.611, 5.614], [7.525, 1.528, 9.126], [9.244, 0.191, 12.572], [1.589, 7.0, 10.05], [6.184, 1.105, 12.369], [4.161, 2.634, 6.799], [5.199, 0.071, 7.948], [8.218, 5.172, 6.013], [0.951, 0.298, 6.294], [2.693, 2.35, 6.127], [10.4, 7.28, 6.014], [2.547, 5.174, 7.558], [3.906, 0.121, 8.926], [10.178, 8.677, 10.118], [8.208, 7.57, 8.914], [5.4, 6.366, 7.48], [3.919, 6.022, 5.43], [6.625, 0.3, 8.655], [1.715, 1.569, 8.456], [2.754, 1.685, 10.851], [4.995, 1.237, 6.821], [9.597, 8.398, 8.645], [3.162, 4.442, 8.885], [3.12, 7.67, 7.358], [1.366, 6.71, 5.613], [5.332, 4.962, 12.967], [5.004, 2.828, 21.261], [0.86, 9.798, 24.84], [0.861, 6.3, 24.844], [9.026, 2.742, 18.481], [3.483, 3.045, 18.558], [0.858, 2.797, 24.84], [5.322, 1.012, 20.45], [1.724, 6.842, 20.358], [1.435, 0.861, 20.939], [3.123, 1.517, 20.019], [8.815, 8.106, 19.46], [4.894, 6.42, 21.174], [-0.458, 10.024, 21.155], [3.265, 4.55, 22.831], [3.638, 8.026, 18.702], [8.515, 4.555, 22.829], [2.011, 8.048, 24.416], [-0.624, 6.335, 21.304], [6.335, 7.313, 18.813], [8.518, 8.047, 22.831], [8.032, 7.925, 16.864], [2.007, 1.048, 24.413], [5.786, 1.05, 23.027], [8.159, 6.533, 18.285], [-0.575, 9.798, 23.311], [4.676, 6.299, 23.315], [0.136, 8.093, 20.372], [3.354, 7.824, 20.624], [8.512, 1.054, 22.828], [0.54, 4.55, 23.026], [8.551, 9.802, 24.779], [8.549, 2.802, 24.78], [9.111, 5.995, 14.217], [8.553, 6.299, 24.786], [4.774, 9.642, 21.105], [0.609, 7.707, 14.837], [9.55, 9.195, 17.117], [9.228, 4.505, 20.589], [5.79, 4.551, 23.025], [-0.346, 2.636, 21.13], [6.622, 1.719, 16.109], [1.997, 9.464, 20.531], [3.261, 1.049, 22.83], [6.112, 6.299, 24.843], [3.302, 9.8, 24.788], [2.866, 4.936, 18.902], [4.696, 1.337, 16.325], [7.257, 1.05, 24.412], [0.576, 1.014, 19.199], [3.302, 6.297, 24.784], [7.261, 8.049, 24.414], [0.545, 8.049, 23.024], [2.008, 4.547, 24.414], [6.109, 2.801, 24.841], [5.792, 8.048, 23.026], [4.672, 2.801, 23.314], [6.111, 9.798, 24.841], [8.935, 1.224, 19.874], [1.772, 3.181, 13.1], [4.673, 9.798, 23.315], [8.885, 0.229, 18.051], [0.729, 10.258, 16.378], [-0.578, 2.8, 23.311], [7.139, 0.222, 20.26], [7.259, 4.55, 24.414], [0.536, 1.049, 23.024], [1.288, 5.69, 17.879], [-0.576, 6.3, 23.315], [5.236, 1.622, 18.536], [5.993, 4.565, 20.782], [3.267, 8.055, 22.833], [3.299, 2.799, 24.783], [0.582, 8.32, 18.344], [5.017, 7.446, 15.576], [2.601, 6.201, 16.372], [0.39, 9.796, 14.02], [7.572, 5.714, 20.254], [3.343, 8.975, 14.247], [4.13, 0.274, 12.952], [1.838, 0.614, 12.894], [2.304, 9.861, 18.048], [7.755, 0.832, 14.39], [9.935, 5.338, 18.957], [8.896, 9.62, 15.151], [2.498, 6.867, 13.889], [2.756, 1.59, 17.238], [7.199, 6.806, 15.091], [0.068, 1.951, 17.01], [7.027, 5.404, 16.944], [-0.537, 4.014, 13.285], [7.521, 3.159, 20.417], [5.277, 4.294, 18.997], [6.891, 8.319, 20.678], [2.704, 3.703, 15.187], [3.92, 1.716, 14.567], [1.419, 8.361, 12.31], [5.726, 9.874, 14.524], [-0.481, 6.27, 16.717], [4.436, 3.434, 16.748], [6.93, 3.236, 17.711], [4.182, 9.839, 16.615], [4.629, 6.241, 17.676]]}, "notes_on_the_results": {"known_limit": "Where our DFT code holds a lanthanide's 4f shell in the core, it uses pslibrary's PAW files with an added f projector. That projector was set by agreement with VASP, so a repeat in VASP isn't wholly independent. "}, "run_times": ["melt and quench of 2 cells with the learned potential PET-MAD, 64 runs (174 atoms): 2,109 to 6,602 s each on 4 vCPUs (AMD EPYC, Intel Xeon).", "r²SCAN relaxation in our DFT code, 126 runs (174 atoms): 210 to 1,578 s each on 16 vCPUs (AMD EPYC, Intel Xeon).", "HSE06 single point in our DFT code, 4 runs (174 atoms): 785 to 1,140 s each on 16 vCPUs (AMD EPYC, Intel Xeon)."]}